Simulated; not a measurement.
{"formula": "InGa3Te4", "space_group": "P6_3mc", "property": "relaxed structure and formation energy", "method": {"name": "r²SCAN+rVV10", "program": "dft", "known_error": "On layered crystals in our tests, it missed measured formation enthalpies by 0.08 eV per atom and volumes by 1.9% on average. Its competing phases and elements may have used any of our builds. Put on one zero, their energies agreed within 0.13 meV per atom in nine of ten, but about one magnetic run in fifty ended in another state."}, "notes": ["A learned potential took the relaxation's first steps, and DFT finished it. No distortion of lower symmetry was looked for, except any that an order of spins or orbitals brings, so the crystal may be unstable against one.", "The values with spin–orbit coupling rest on a further run, with no atom moved. All the others leave it out.", "The hull is built from a list of measured and predicted phases of these elements, in the same method. Most of those were relaxed by a learned potential and then loosely by DFT, which in a few left the potential's cell as it was.", "A label such as Ga1 counts that element's sites, in the structure's order.", "The formation energy is relative to fcc In, α-Ga and trigonal Te.", "Our list of phases has no other structure of this formula, so none was compared.", "Without spin–orbit coupling, a narrow gap in r²SCAN+rVV10 of a compound of Sb, Te, Hg or Tl can be too wide as well as too narrow."], "caution": "Some of these results are doubtful; see the notes after them.", "structure": {"cell": {"a": 4.126, "c": 34.369}, "sites": [["In", "2a", 0, 0, 0], ["Ga", "2a", 0, 0, 0.0758], ["Ga", "2b", "1/3", "2/3", 0.2489], ["Ga", "2b", "1/3", "2/3", 0.3196], ["Te", "2a", 0, 0, 0.2131], ["Te", "2a", 0, 0, 0.3555], ["Te", "2b", "1/3", "2/3", 0.457], ["Te", "2b", "1/3", "2/3", 0.6119]], "relaxed_in": "r²SCAN+rVV10", "before_relaxation": {"source": "a calculated one, made by putting other elements into a structure from the Materials Project or the Crystallography Open Database and relaxing it with the learned potential PET-OMat", "space_group": "P6_3mc", "cell": {"a": 4.215, "c": 35.937}, "sites": [["In", "2a", 0, 0, 0], ["Ga", "2a", 0, 0, 0.0736], ["Ga", "2b", "1/3", "2/3", 0.2515], ["Ga", "2b", "1/3", "2/3", 0.3203], ["Te", "2a", 0, 0, 0.2172], ["Te", "2a", 0, 0, 0.3546], ["Te", "2b", "1/3", "2/3", 0.4593], ["Te", "2b", "1/3", "2/3", 0.6083]]}}, "values": {"formation_energy_eV_per_atom": -0.405, "energy_above_hull_meV_per_atom": 17, "cohesive_energy_eV_per_atom": 3.12, "band_gap_eV": 0.54, "gap_is_direct": false, "least_direct_gap_eV": 0.87, "density_g_per_cm3": 5.47, "volume_Å3_per_atom": 31.66, "magnetic_order": "none", "formation_energy_with_spin_orbit_eV_per_atom": -0.398, "band_gap_with_spin_orbit_eV": 0.44, "least_direct_gap_with_spin_orbit_eV": 0.78, "dimensions_of_bonding": 2, "is_polar": true, "nearest_neighbours_Å": {"Ga–Ga": 2.43, "In–Ga": 2.6, "Ga–Te": 2.68, "In–Te": 2.8}, "neighbours": {"In": "1 Ga at 2.60 Å and 3 Te at 2.80 Å [InTe₃, with angles of 95°]", "Ga1": "1 In at 2.60 Å and 3 Te at 2.69 Å [GaTe₃, with angles of 100°]", "Ga2 and Ga3": "1 Ga at 2.43 Å and 3 Te at 2.68 Å [GaTe₃, with angles of 101°]", "Te1, Te2 and Te4": "3 Ga at 2.68 to 2.69 Å", "Te3": "3 In at 2.80 Å"}, "lowest_mixture_of_other_formulas": [{"formula": "GaTe", "space_group": "C2/m", "share_of_atoms": 0.75, "formation_energy_eV_per_atom": -0.416, "structure_is_from": "the Materials Project"}, {"formula": "InTe", "space_group": "R3m", "share_of_atoms": 0.25, "formation_energy_eV_per_atom": -0.439, "structure_is_by_analogy": true}], "energy_above_that_mixture_meV_per_atom": 17}, "notes_on_the_results": {"notes": ["With a gap as narrow as this crystal's, r²SCAN+rVV10 can put the wrong valley lowest, as it does in Ge.", "Through its 3 Te, In shares corners with 6 In (In–Te–In 95°). Through its 3 Te, each Ga shares corners with 6 Ga (Ga–Te–Ga 100 to 101°).", "The strongest bonds, judged by their lengths, form layers, and the shortest contact between those is Te–Te at 4.22 Å.", "No moments survive from a start with parallel spins.", "The band gap is indirect, from Γ to M. The least direct gap lies at Γ."]}, "run_times": {"relaxation_and_ground_state": ["The learned potential PET-MAD, first guess at the structure, which DFT may not use (16 atoms): 19 s on 4 vCPUs (Intel Xeon).", "r²SCAN+rVV10 single point, 2 runs (16 atoms, 36 k-points): 16 s and 23 s (spin-polarised) on 4 vCPUs (Intel Xeon 6975P-C).", "r²SCAN+rVV10 relaxation (16 atoms, 49 k-points, 7 steps): 67 s on 4 vCPUs (Intel Xeon Platinum 8488C).", "r²SCAN+rVV10 relaxation (16 atoms, 162 k-points, 2 steps): 13 s on 16 vCPUs (AMD EPYC).", "r²SCAN+rVV10 single point with band energies, 3 runs (16 atoms, 64 k-points): from 22 s (bands at 10 k-points) to 3.6 min (bands at 53 k-points) on 4 vCPUs, summing to 5.5 min.", "r²SCAN+rVV10+SOC single point with band energies (16 atoms, 36 k-points, bands at 9 k-points): 4 s on one H100 GPU.", "Together these used 34 vCPU-minutes and 4 s of an H100."]}}